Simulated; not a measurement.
{"formula": "Mn2NiRh9", "space_group": "P4/mmm", "property": "orbital make-up of the electronic states", "method": {"name": "r²SCAN, with Löwdin's projections of the states", "program": "our DFT code", "known_error": "In our tests on 61 crystals, our DFT code and VASP agreed within 0.05 eV on a centre and 1 point on a share nine times in ten, but another choice of orbitals often changes a share by 10 to 60% of itself, and typically moves a centre by 0.1 eV, or by 0.3 for an early metal's d and 0.7 for a metal's p."}, "notes": ["Our DFT code projects the states on free atoms' orbitals, made orthogonal by Löwdin's method, and our own script averages over energy, so counts and shares are approximate.", "A shell's centre is the mean energy of the middle 80% of its filled states, over all its element's atoms, and its marks are the means around their 10% and 90% points. Its count includes its share of the bonds, so a formally empty shell has one too.", "Energies are from the Fermi level, and states are counted down to −12 eV. A shell may have gaps between its marks, so its centre is a mean and needn't be a level. Weight in a distant band can pull a mark far out, and the centre too.", "Densities of states are of both spins, and are converged to about 5%, except beside narrow peaks and in dips. Those at the Fermi level are averaged over about 0.1 eV, so beside a steep edge they take in its tail.", "The rest of the states lies in shells that aren't named, such as most elements' outer s, or in no orbital, as between the atoms. Most metals' empty p shells aren't projected on, so their neighbours' counts and shares take in part of that weight.", "The remaining notes are on the crystal's structure and ground state.", "r²SCAN can give a metal moments that are too large, or that the real one lacks, and can choose the wrong order."], "caution": "The crystal's structure or ground state is in some doubt; see the notes after the results.", "values": {"filled_shells": {"Mn 3d": {"electrons_per_atom": 5.5, "centre_eV": -2.8, "lower_mark_eV": -4.9, "upper_mark_eV": -0.7}, "Ni 3d": {"electrons_per_atom": 8.7, "centre_eV": -2.3, "lower_mark_eV": -4.4, "upper_mark_eV": -0.7}, "Rh 4d": {"electrons_per_atom": 8.2, "centre_eV": -2.87, "lower_mark_eV": -5.2, "upper_mark_eV": -0.6}}, "states_at_the_fermi_level_per_eV_per_atom": 1.08, "mean_states_per_eV_per_atom_in_ranges_from_the_fermi_level": {"−1.5 to 0 eV": 1.44, "−0.3 to 0 eV": 1.21, "0 to 0.3 eV": 1.06, "0 to 1.5 eV": 0.84}, "shares_at_the_fermi_level_percent": {"Rh 4d": 78, "Mn 3d": 8, "Ni 3d": 7, "the rest": 7}, "states_at_the_fermi_level_per_eV_per_atom_of_its_element": {"Mn 3d": 0.54, "Ni 3d": 0.9, "Rh 4d": 1.12}}, "structure": {"cell": {"a": 3.775, "c": 11.382}, "sites": [["Mn", "2g", 0, 0, 0.3315], ["Ni", "1a", 0, 0, 0], ["Rh", "1c", 0.5, 0.5, 0], ["Rh", "2e", 0, 0.5, 0.5], ["Rh", "2h", 0.5, 0.5, 0.3321], ["Rh", "4i", 0, 0.5, 0.1625]], "relaxed_in": "r²SCAN", "starting_structure": "a calculated one from the Alexandria database"}, "ground_state": {"method": "r²SCAN", "program": "our DFT code", "energy_above_hull_meV_per_atom": 30, "magnetic_order": "ferrimagnetic"}, "notes_on_the_results": {"notes": ["Within 1.5 eV of the Fermi level the density of states, per eV and atom and averaged over about 0.1 eV, is highest (1.63) at −1.15 eV. Within 1.5 eV of the Fermi level it is lowest (0.39) at the upper end of that range.", "The remaining notes are on the crystal's structure and ground state.", "In its magnetic order, a distortion shifts atoms by up to 0.04 Å, which is averaged out in the structure that is given."]}, "run_times": {"this_property": ["Our DFT code, r²SCAN single point with density of states (12 atoms, 300 k-points, 1,734-point k-mesh for the density of states, spin-polarised): 1.8 min on 16 vCPUs (AMD EPYC)."]}}